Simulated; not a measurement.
{"formula": "Pu3O8", "space_group": "Cmcm", "property": "refractive index and optical absorption", "method": {"name": "r²SCAN by independent particles, moved to HSE06's gap, without excitons, local fields, phonons or spin–orbit coupling", "program": "dft", "known_error": "In our test on PbTe, whose gap spin–orbit coupling nearly closes, this method falsely made it a solar cell of 28% efficiency."}, "notes": ["Spin–orbit coupling, which is left out, splits a partly filled f shell, and may change the gap and this spectrum markedly.", "The onsets share the error of HSE06's gap. We have no test on such magnets, and in our tests on four magnetic dioxides of actinides HSE06 missed the measured gap by 0.3 eV on average.", "Coordinates of k are in the reciprocal axes of the conventional cell.", "The remaining notes are on the crystal's structure and ground state.", "A partly filled 5f shell has several states in r²SCAN, and a calculation can end in one that is up to 0.1 eV per atom above the lowest, with another gap and another ranking of the magnetic orders.", "r²SCAN puts the filled 5f levels of plutonium too high and the empty ones too low, so the real gap may be much wider than r²SCAN's, as it was by 1.5 to 2 eV in our tests of three dioxides.", "r²SCAN can choose the wrong magnetic order, or give one to a crystal that really has none."], "caution": "Some of these results are doubtful; see the notes after them.", "values": {"refractive_index_at_long_wavelengths": 2.69, "electronic_permittivity": 7.24, "refractive_index_at_589_nm": 3.05, "refractive_index_at_589_nm_by_polarisation": {"along a": 2.25, "along b": 3.83, "along c": 2.91}, "birefringence_at_long_wavelengths": 0.726, "birefringence_at_589_nm": 1.582, "abbe_number": null, "onset_of_direct_absorption_at_1_per_μm_eV": 1.52, "onset_above_band_gap_eV": 0.1, "onset_of_direct_absorption_at_10_per_μm_eV": 1.7, "direct_absorption_at_589_nm_per_μm": 31, "efficiency_of_an_ideal_solar_cell_0.5_μm_thick_by_direct_absorption_percent": 29.1}, "structure": {"cell": {"a": 7.282, "b": 11.192, "c": 8.279}, "sites": [["Pu", "4c", 0, 0.0127, 0.25], ["Pu", "4c", 0, 0.3322, 0.25], ["Pu", "4c", 0, 0.6471, 0.25], ["O", "4a", 0, 0, 0], ["O", "4c", 0, 0.8402, 0.25], ["O", "8f", 0, 0.3501, 0.5261], ["O", "8g", 0.173, 0.1945, 0.25], ["O", "8g", 0.1756, 0.4669, 0.25]], "relaxed_in": "r²SCAN", "starting_structure": "a guess, made by putting other elements into another crystal's structure, and relaxing or resizing it with learned potentials"}, "ground_state": {"method": "r²SCAN", "program": "dft", "energy_above_hull_meV_per_atom": 110, "magnetic_order": "ferromagnetic", "kind_of_order_is_decided_in_this_method": false}, "notes_on_the_results": {"notes": ["Spin–orbit coupling takes much of r²SCAN's gap, so this spectrum, which lacks it, may be far from the real one.", "Every transition is moved up by 1.35 eV, which makes the least direct gap 1.52 eV, as in HSE06. The band gap in HSE06 is 1.41 eV, and without phonons nothing is absorbed between the two.", "The transition across r²SCAN's least direct gap, at the zone-boundary point k = (0, 1, 0), is weak: its Kane energy 2|p|²/m is 0.02 eV, as a mean over polarisations (0.00 along a, 0.05 along b and 0.00 along c). That is summed over the 2 transitions within about 0.03 eV of the lowest. No transition at that point up to 3.0 eV higher has a mean Kane energy of 1 eV.", "Some polarisation reaches 1 per μm at 1.52 eV, and at 1.71 eV all of them do, a spread of 0.20 eV. By axis, it is first reached at 1.71 eV along a, 1.52 eV along b and 1.57 eV along c.", "Up to 9 eV, the mean ε₂, smoothed by 0.1 eV, has peaks of 7.8 at 2.1 eV and 5.2 at 5.6 eV.", "Light of 589 nm lies above the direct gap, so the index there is the real part of a complex one, which we haven't tested and which can change fast with the wavelength. The mean index doesn't rise from 656 nm to 486, where it is 3.33 and 2.38, so it has no Abbe number.", "Sunlight (AM1.5G) offers 32.3 mA/cm² above the band gap of 1.41 eV, of which a film 500 nm thick on a mirror, with no reflection at its front, absorbs 28.4 by direct transitions. With only the radiative loss of a perfect absorber with that gap, a film's efficiency would be 29.1%. That is as uncertain as the absorption near the edge.", "The shift exceeds the gap that it corrects, so the strength of the absorption near the edge is uncertain. Where that absorption is strong, the index is uncertain too, even at long wavelengths. In a magnet one shift for all transitions is crude, and those within an ion's own shell, which colour many such crystals, are missing. With Pu, spin–orbit coupling could lower the edge by anything from almost nothing to about 1.2 eV, and no value from this spectrum is corrected for that. If p, d or f levels of Pu form a band edge, spin–orbit coupling mixes them, which can brighten a weak or forbidden transition, though not one that parity forbids, and can shrink the spread between polarisations. r²SCAN misplaces the f levels of Pu, so the transitions from or to them are unreliable.", "The remaining notes are on the crystal's structure and ground state.", "Learned potentials relaxed some other structures of this formula and put them higher, and DFT didn't calculate them, so one may still be lower.", "The ground state's moments on plutonium are the spins alone, without the orbital moments that spin–orbit coupling brings. The real moments on plutonium, and their order, may be quite different, or they may vanish.", "The magnetic order is undecided, since the lowest states are too close to rank with confidence.", "The gap depends on the order: in r²SCAN and on the same k-points, another state, with opposed spins and no net moment, has a gap of 0.21 eV."]}, "run_times": {"this_property": ["HSE06 single point with band energies (22 atoms, 3×3×3 k-mesh, bands at 5 k-points, spin-polarised): 7.3 min on 16 vCPUs (Intel Xeon).", "PBEsol+U single point, 6 runs (22 atoms, 8 k-points, spin-polarised): 37 to 63 s each on 4 vCPUs (Intel Xeon), summing to 4.7 min.", "PBEsol+U search for the lowest filling of the orbitals (22 atoms, 8 k-points, spin-polarised, light settings): 3.3 min on 4 vCPUs (Intel Xeon).", "HSE06 single point with band energies, with its SCF unconverged, 2 runs (22 atoms, 3×3×3 k-mesh, bands at 5 k-points, spin-polarised): 2.8 to 4.0 min each on 16 vCPUs (Intel Xeon).", "r²SCAN single point with independent-particle optics, 2 runs (22 atoms, 384 k-points, spin-polarised): 2.3 min (1 k-point for the optics, 98 empty bands) and 29 min (143 empty bands, k·p interpolation between the k-points) on 16 vCPUs (Intel Xeon).", "Together these used 13 vCPU-hours."]}}